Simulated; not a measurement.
{"formula": "B2TeO5", "space_group": "C2/c", "property": "spin–orbit splittings at the band edges", "method": {"name": "r²SCAN with spin–orbit coupling", "program": "dft", "known_error": "In our tests on 11 semiconductors with no atom heavier than tellurium, r²SCAN's split-off energies were typically 5% under the measured ones (in Carrier and Wei, arXiv:cond-mat/0403409), while its gaps are usually too narrow, and its spin splittings have had only one test against measurement (Sakano et al., arXiv:1205.3005)."}, "notes": ["The bands, and so the gap, were made self-consistent with spin–orbit coupling, with no atom moved.", "The crystal has an inversion, which with time reversal keeps every level twofold, so no band's spins are split.", "Coordinates of k are in the reciprocal axes of the conventional cell.", "The remaining notes are on the crystal's structure and ground state.", "The gap in r²SCAN+rVV10 is typically 20 to 30% too narrow, by our tests."], "values": {"r²SCAN_gap_without_the_coupling_eV": 4.02, "r²SCAN_gap_with_the_coupling_eV": 3.99, "valence_top_at": "near k = (0.67, 0, −0.54)", "conduction_bottom_at": "near k = (0.83, 0, −0.67)", "valence_spin_splitting_meV": 0, "valence_spin_splitting_coefficient_α_eV_Å": 0, "conduction_spin_splitting_meV": 0, "conduction_spin_splitting_coefficient_α_eV_Å": 0}, "structure": {"cell": {"a": 9.459, "b": 10.021, "c": 9.018, "beta": 102.92}, "sites": [["B", "8f", 0.1142, 0.2142, 0.1539], ["B", "8f", 0.17, 0.4152, 0.0294], ["Te", "8f", 0.1856, 0.0879, 0.6384], ["O", "8f", 0.0771, 0.0857, 0.115], ["O", "8f", 0.0911, 0.3027, 0.0299], ["O", "8f", 0.1502, 0.4887, 0.8969], ["O", "8f", 0.1735, 0.2564, 0.2972], ["O", "8f", 0.2235, 0.0407, 0.8509]], "relaxed_in": "r²SCAN+rVV10", "starting_structure": "a calculated one from the Alexandria database"}, "ground_state": {"method": "r²SCAN+rVV10", "program": "dft", "energy_above_hull_meV_per_atom": 90, "magnetic_order": "none"}, "notes_on_the_results": {"notes": ["Without the coupling, neither edge is a threefold level that lies clear of the other bands, so no split-off energy is given."]}, "run_times": {"this_property": ["r²SCAN single point (32 atoms, 24 k-points): 15 s on 4 vCPUs (AMD EPYC).", "r²SCAN single point (32 atoms, 100 k-points): 9 s on 16 vCPUs (Intel Xeon).", "r²SCAN single point with band energies, 3 runs (32 atoms, 24 k-points): from 9 s (bands at 26 k-points) to 19 s (bands at 80 k-points) on 16 vCPUs (AMD EPYC), summing to 41 s.", "r²SCAN+SOC single point with band energies (32 atoms, 24 k-points, with a search for the band edges over many further k-points): 22 s on 16 vCPUs (AMD EPYC).", "Together these used 20 vCPU-minutes."]}}